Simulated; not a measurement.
{"formula": "Li3Pm2ErS6", "space_group": "C2/m", "property": "orbital make-up of the electronic states", "method": {"name": "r²SCAN, with Löwdin's projections of the states", "program": "our DFT code", "known_error": "In our tests on 61 crystals, our DFT code and VASP agreed within 0.05 eV on a centre and 1 point on a share nine times in ten, but another choice of orbitals often changes a share by 10 to 60% of itself, and typically moves a centre by 0.1 eV, or by 0.3 for an early metal's d and 0.7 for a metal's p."}, "notes": ["Our DFT code projects the states on free atoms' orbitals, made orthogonal by Löwdin's method, and our own script averages over energy, so counts and shares are approximate.", "A shell's centre is the mean energy of the middle 80% of its filled states, over all its element's atoms, and its marks are the means around their 10% and 90% points. Its count includes its share of the bonds, so a formally empty shell has one too.", "Energies are from the valence-band top, and states are counted down to −17 eV. A shell may have gaps between its marks, so its centre is a mean and needn't be a level. Weight in a distant band can pull a mark far out, and the centre too.", "The shares of the highest filled and the lowest empty state are means over any states that are degenerate with them. Those within 0.3 eV can differ, since a flatter band nearby can outweigh that state.", "The rest of the states lies in shells that aren't named, such as most elements' outer s, or in no orbital, as between the atoms. Most metals' empty p shells aren't projected on, so their neighbours' counts and shares take in part of that weight.", "The d shells of Pm and Er are wide enough to take in part of the neighbours' states, so their weight in the filled states can be too high.", "The remaining notes are on the crystal's structure and ground state.", "Pm and Er are calculated as trivalent, with their 4f electrons held in the core, so those moments and levels are left out. Their PAW files are pslibrary's, regenerated with an added f projector that was set by agreement with VASP.", "The gap in r²SCAN is usually too narrow, but the 4f levels that are left out, above all Pr's and Tb's, can really lie inside a wide gap, and make the real one narrower still."], "structure": {"cell": {"a": 6.881, "b": 11.94, "c": 6.598, "beta": 110.1}, "sites": [["Li", "2a", 0, 0, 0], ["Li", "4g", 0, 0.3419, 0], ["Pm", "4h", 0, 0.1673, 0.5], ["Er", "2d", 0, 0.5, 0.5], ["S", "4i", 0.2589, 0, 0.7509], ["S", "8j", 0.2449, 0.3385, 0.7525]], "relaxed_in": "r²SCAN", "starting_structure": "a calculated one from the Alexandria database"}, "values": {"filled_shells": {"Pm 5d": {"electrons_per_atom": 1.8, "centre_eV": null, "lower_mark_eV": null, "upper_mark_eV": -1.1}, "Er 5d": {"electrons_per_atom": 1.8, "centre_eV": null, "lower_mark_eV": null, "upper_mark_eV": -1.2}, "S 3p": {"electrons_per_atom": 4.9, "centre_eV": -1.71, "lower_mark_eV": -2.9, "upper_mark_eV": -0.6}}, "shares_within_0.3_eV_of_the_valence_band_top_percent": {"S 3p": 96, "Pm 5d": 1, "the rest": 2}, "shares_within_0.3_eV_of_the_conduction_band_bottom_percent": {"Pm 5d": 61, "Er 5d": 20, "S 3p": 10, "the rest": 9}, "shares_of_the_highest_filled_state_percent": {"S 3p": 97, "the rest": 3}, "shares_of_the_lowest_empty_state_percent": {"Pm 5d": 61, "Er 5d": 21, "S 3p": 9, "the rest": 9}}, "ground_state": {"method": "r²SCAN", "program": "our DFT code", "energy_above_hull_meV_per_atom": 6, "magnetic_order_without_4f_moments": "none"}, "notes_on_the_results": {"notes": ["Part of Pm 5d lies far down, among the s bands, which pull its lower mark down to −11.0 eV, and can pull its centre too, which comes out at −3.02 eV, so neither is given as a value.", "Part of Er 5d lies far down, among the s bands, which pull its lower mark down to −11.4 eV, and can pull its centre too, which comes out at −3.18 eV, so neither is given as a value."]}, "run_times": {"this_property": ["Our DFT code, r²SCAN single point with density of states (12 atoms, 100 k-points, 900-point k-mesh for the density of states): 40 s on 16 vCPUs (Intel Xeon)."]}}